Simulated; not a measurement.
{"fragment": "CH3CH2C", "formula": "C3H5", "face": "NiSi₂(111)", "about": "Part of a network of reactions for the thermal atomic layer deposition of NiSi2 on itself. The slab was cut from the crystal at rev-vdW-DF2's lattice (a = 5.437 Å), and is 10.9 Å thick, with its lowest 50% of atoms held and Si outermost. In rev-vdW-DF2 it had the lowest surface energy of 18 endings of 9 low-index faces that aren't polar, each in its smallest cell, at chemical potentials midway between those of the film's equilibria with its two neighbouring solids. In rev-vdW-DF2's tests of this slab with Cl, CO and an adatom, a finer k-mesh than the energies' moved an energy of adsorption by up to 0.02 eV (2.5%), a wider cell (where the site was the same) by 0.009 eV (1.1%), and more held layers by 0.01 eV (1.2%), where the percentages are of those energies' mean size.", "method": "Plane-wave PAW DFT. rev-vdW-DF2 made the structures and vibrations, from starts that learned potentials proposed, and r²SCAN+rVV10, optB88-vdW and RPBE are single points on those structures. optB88-vdW is close kin to rev-vdW-DF2, so their agreement shows little, and RPBE has no dispersion, so it binds large fragments too weakly. A star marks what is adsorbed. Each fragment is alone in its cell on a clean face, where a film that grows is crowded and rough. Energies are electronic, with no zero-point energy unless they say so. The slab is Ni36Si72, with its lowest 54 atoms held, in a cell of 1.15 nm² by 27.5 Å, with a dipole correction. Its k-mesh is 2×2 shifted for structures and 3×3 shifted for energies, which are extrapolated from a Gaussian smearing of 0.2 eV. Each energy had a search for lower electronic states. rev-vdW-DF2's also tested for a magnet, and the other methods have spin only where it found one. Free molecules and solids were relaxed in rev-vdW-DF2 too, in cells and meshes of their own, and each method has one cutoff for them and the slab. Atoms count as bonded within 1.22 times the sum of their covalent radii plus 0.1 Å, and hollows of different stacking aren't told apart. Wavenumbers are with the slab held still, so by the reduced mass the stretch of a bond to one of its atoms is too low, by up to about half where that atom is much the lighter.", "search": "The learned potential PET-MAD relaxed 112 starts, which were made by docking it at random sites. It then tried 64 changes to the lowest. Another learned potential relaxed 144 more starts. DFT relaxed 2 of the proposed structures.", "known_errors": ["Against 9 binding energies of H, O and small molecules on Ru, Rh and Ir, derived from measurements, the mean absolute error was 0.33 eV (29% of the mean size) in rev-vdW-DF2, 0.49 (43%) in r²SCAN+rVV10, 0.33 (29%) in optB88-vdW and 0.29 (25%) in RPBE. In rev-vdW-DF2, all of them were too strong. RPBE's error is mostly that of NH₃ and two alkanes, which it binds too weakly or not at all. In rev-vdW-DF2, 7 differences between them of over 0.2 eV (0.61 on average) were 25% off, and 100% had the right sign. So rev-vdW-DF2 missed our pass mark (0.2 eV and 25%, with differences under 50% off and 85% right in sign). Trends between faces are barely tested. No measured case had a halogen, a precursor or a large ligand, or was on Mo or a compound.", "A random 75 early fragments were searched again, about three times as hard and from another seed. In rev-vdW-DF2 that found a state over 0.1 eV lower (3% of a mean formation energy) in 6 of them, by at most 0.8 eV. The larger ones among them had had about 50 to 65 starts on PET-MAD, where later ones have 112."], "first_starts_that_became_something_else_on_PET-MAD": {"CH3CHC* + H*": 1}, "formation_energy_eV": {"reaction": "3 CH4(g) → CH3CH2C* + 3.5 H2(g)", "rev-vdW-DF2": 3.07, "r²SCAN+rVV10": 3.48, "optB88-vdW": 2.98, "RPBE": 3.95, "range": "0.97 eV, 29% of their mean size (0.50 eV without RPBE)", "signs": "agree"}, "in_rev-vdW-DF2": {"bonded": "C to 1 Ni and 2 Si", "bonds_to_the_slab_Å": {"C1–Si(s)": [1.91, 1.92], "C1–Ni(s)": [2.11]}, "own_bonds_Å": {"C1–C2": 1.52, "C2–H3": 1.11, "C2–H4": 1.11, "C2–C5": 1.53, "C5–H6": 1.1, "C5–H7": 1.1, "C5–H8": 1.1}, "bader_charge_e": -1.36, "bader_charges_e": {"C1": -1.42, "C2": 0.07, "H3": -0.01, "H4": 0.01, "C5": 0.02, "H6": 0.0, "H7": -0.01, "H8": -0.01}, "work_function_eV": {"clean": 4.74, "with_it": 4.52}, "d_band_centre_of_the_bonded_atoms_when_clean_eV": -2.67, "largest_move_of_a_slab_atom_Å": 0.39, "wavenumbers_cm-1": "91 109 144 228 258 373 396 617 752 900 1027 1049 1069 1237 1286 1356 1407 1431 1437 2888 2909 2923 2979 3002", "structure_Å": "C1 0.00 0.00 1.09; C2 0.58 -0.39 2.44; H3 0.81 -1.48 2.46; H4 -0.23 -0.25 3.18; C5 1.80 0.40 2.89; H6 2.14 0.07 3.88; H7 2.64 0.28 2.19; H8 1.57 1.48 2.95; Ni(s) 0.74 -0.40 -0.85; Si(s) -1.24 -1.16 0.20; Si(s) 0.39 1.67 0.23"}, "run_times": ["a search for a fragment's poses with the learned potential PET-MAD (116 atoms): 1,089 s on 16 vCPUs (AMD EPYC).", "relaxations with a learned potential, and not DFT (116 atoms): 15 s on one shared H100.", "rev-vdW-DF2 relaxation of a slab, 3 runs (108 to 116 atoms): 33 to 138 s each on 16 vCPUs (AMD EPYC).", "rev-vdW-DF2 single point on a slab, with a search for lower electronic states, 3 runs (108 to 116 atoms): 26 to 512 s each on 16 vCPUs (AMD EPYC).", "r²SCAN+rVV10 single point on a slab, with a search for lower electronic states, 2 runs (108 to 116 atoms): 128 to 256 s each on 16 vCPUs (AMD EPYC).", "optB88-vdW single point on a slab, with a search for lower electronic states, 2 runs (108 to 116 atoms): 47 to 128 s each on 16 vCPUs (AMD EPYC).", "RPBE single point on a slab, with a search for lower electronic states, 2 runs (108 to 116 atoms): 36 to 45 s each on 16 vCPUs (AMD EPYC).", "rev-vdW-DF2 force constants of an adsorbate by finite differences in the DFT code, 2 runs (116 atoms): 544 to 738 s each on 16 vCPUs (AMD EPYC)."]}